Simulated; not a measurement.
{"property": "adsorption energy", "adsorbate": "HNMe2", "adsorbate_name": "dimethylamine", "adsorbate_formula": "C2H7N", "surface": "bare Ru(0001)", "series": ["Adsorption of ammonia and the methylamines on bare Ru(0001), changing the number of methyl groups", "Adsorption of the secondary amines on bare Ru(0001), changing the alkyl groups", "Adsorption of HNMe2 on the close-packed faces of bare metals, changing the metal", "Adsorption of HNMe2 on the metals, nitrides and oxides that meet in selective deposition, changing the surface", "Adsorption of HNMe2 on Ru(0001), changing how the surface is ended"], "definition": "The energy of the slab with one adsorbate, less those of the relaxed clean slab and the free adsorbate, so that a negative one means binding. It has no zero-point, thermal or spin–orbit term.", "method": "Plane-wave PAW DFT, with a dipole correction and Gaussian smearing of 0.2 eV, extrapolated to none. r²SCAN+rVV10 relaxed the slabs at a cutoff of 570 eV with a shifted 2×2 mesh, and their energies are single points with a shifted 3×3 mesh. rev-vdW-DF2 and vdW-DF2 each relaxed the lowest structure and its references again, with no search of its own (so a looser form may be lower in it) and with the slab scaled to its own lattice, at 510 eV (570 for vdW-DF2). The free adsorbate is in a box, at Γ with 0.01 eV of smearing, relaxed from a conformer that the learned potential OrbMol chose. The DFT code's cutoffs are the middle of a smooth edge, and its single points have its search for lower electronic states. The slab's runs have no spin.", "slab": "The slab was cut from the bulk crystal, with 4 atomic layers. The lowest 2 are held at the bulk's places. Its cell has 64 Ru, and one adsorbate on one side, which is 0.99 per nm².", "search": "The learned potential PET-MAD with D3 and another learned potential proposed poses from 240 starts and 48 further moves. DFT took a few steps in 7 trials, and went on to relax 3. The search was for the whole molecule, and didn't look for its reactions, whose products may lie much lower. Starts were put in contact, so a barrier may lie between the gas and a structure here.", "known_errors": "Against 16 measured energies of NH₃ and small organic molecules on Cu, Ag, Au and Pt, r²SCAN+rVV10 failed our check. It missed them by 0.22 eV on average (31% of their mean), always binding too strongly, and changes between like cases by 0.22 eV (42%). The other methods' errors in the energies were 11% in rev-vdW-DF2, 34% in vdW-DF2 and 55% in RPBE (4 cases). Against the RPA on its own structures, on Cu, Ru, Mo and TiN, r²SCAN+rVV10 bound molecules more strongly by 0.42 eV on average (44%, in 38 cases), and atoms and radicals by 0.45 eV (12%, in 17). rev-vdW-DF2 did so by 21% and 13%. In 70 random cases, two searches that were at least as thorough as this one differed by over 0.05 eV in five (by up to 1.2 eV, or about 50%), and in a sixth only one of them found a minimum with the molecule whole. So a lower structure is missed in a few per cent or more. In 25 cases, 1.3 to 2 times the area moved the energy by 0.02 eV on average (1%), and 0.19 at most. On ten metallic faces two more held layers moved CO's and O's energies by 0.06 eV on average (2%), and by 0.13 at most.", "adsorption_energy_eV": {"r²SCAN+rVV10": -1.6, "rev-vdW-DF2": -1.41, "vdW-DF2": -1.05}, "agreement": "The 3 functionals agree on the sign. They span 0.55 eV, or 34% of r²SCAN+rVV10's value.", "log10_of_the_desorption_rate_per_s": {"about": "Only an estimate, which takes the binding energy for the barrier. Its prefactor of 1e16 per second is assumed, and could be off by two or three powers of ten. Each 0.1 eV of error in the energy is about another, and r²SCAN+rVV10 mostly binds too strongly, so the true rate is probably higher, and may lie outside the range. A reaction may come first.", "150 °C": {"r²SCAN+rVV10": -3, "range_over_the_functionals": [-3, 3]}, "300 °C": {"r²SCAN+rVV10": 2, "range_over_the_functionals": [2, 7]}}, "in_r²SCAN+rVV10": {"geometry": {"about": "A bond here is a distance within 0.4 Å of the sum of two covalent radii, or 0.3 Å with H.", "binding": "Its N is bonded to 1 Ru of the surface.", "bonds_to_the_surface": {"adsorbate N (which had bonds to 2 C and 1 H) to surface Ru": {"ang": [2.23], "bond_index_ICOBI": [0.34]}}, "height_of_its_lowest_N_over_the_outermost_Ru_ang": 2.3, "its_most_changed_bonds_free_and_adsorbed_ang": {"C–N": [[1.452, 1.473], [1.452, 1.473]]}, "angles_free_and_adsorbed_deg": {"at its bonded N": [[109.4, 109.4, 112.1], [107.9, 107.9, 110.0]]}, "largest_move_in_the_slab_but_for_H_ang": {"Ru": 0.07}, "shortest_distance_to_its_periodic_images_ang": 6.6}, "parts_of_the_energy_eV": {"straining_the_slab": 0.06, "straining_the_adsorbate": 0.03, "joining_the_two_in_those_shapes": -1.69}, "rVV10's_term_within_the_whole_eV": -0.4, "bader_charges_e": {"net_on_the_adsorbate's_atoms": 0.1, "at_its_closest_bonds_before_and_after": {"adsorbate N (which had bonds to 2 C and 1 H)": [-1.03, -1.04], "surface Ru": [-0.06, 0.12]}}, "dipole_of_the_free_adsorbate_debye": 0.97, "work_function_clean_and_covered_eV": [5.15, 4.06], "d_band_centre_of_the_clean_site_from_the_fermi_level_eV": {"Ru": -1.59}, "structure": {"about": "In Å, from the slab's nearest atom, with z along the outward normal.", "cell_ang": [[10.788, 0.0, 0.0], [-5.394, 9.343, 0.0], [0.0, 0.0, 27.0]], "adsorbate": ["C -1.00 -0.82 2.88", "N 0.06 -0.03 2.22", "C 0.19 1.28 2.88", "H -1.01 -1.83 2.47", "H -0.83 -0.87 3.96", "H -1.96 -0.35 2.68", "H 0.94 -0.53 2.35", "H 1.05 1.81 2.47", "H 0.32 1.17 3.96", "H -0.71 1.87 2.68"], "nearest_atoms_of_the_slab": ["Ru 0.00 0.00 0.00", "Ru 1.37 2.35 -0.08", "Ru -1.35 -2.37 -0.08", "Ru -1.36 2.35 -0.08", "Ru -2.72 0.00 -0.08", "Ru 2.73 -0.01 -0.08", "Ru 1.37 -2.36 -0.08", "Ru 0.01 -4.67 -0.07", "Ru 0.01 4.67 -0.07", "Ru 4.05 2.33 -0.07"]}}, "as_the_other_functionals_relaxed_it": {"rev-vdW-DF2": {"lattice_longer_by_percent": 0.5, "bond_from_its_N_to_Ru_ang": 2.24}, "vdW-DF2": {"lattice_longer_by_percent": 3.6, "bond_from_its_N_to_Ru_ang": 2.36}}, "orbital_levels_from_the_vacuum_eV": {"about": "An empty level within 1.2 eV of the vacuum is left out.", "r²SCAN+rVV10": {"free_adsorbate": {"highest_filled": -5.28}}}, "runs_below": "They are those on the slab with its adsorbate, and any that ran out of memory. The references' had like inputs, and are left out with their warnings. The first steps were stopped after six on purpose, which the DFT code can call a failure.", "run_times": ["relaxations with a learned potential, and not DFT (74 atoms): 15 s on one shared H100.", "search for poses with the learned potential PET-MAD-S 1.6.0 and D3 (74 atoms): 769 s on 16 vCPUs (AMD EPYC).", "r²SCAN+rVV10 first steps from several poses in the DFT code, 2 runs (74 atoms): 869 to 1,003 s each on 8 vCPUs (AMD EPYC).", "r²SCAN+rVV10 relaxation, 2 runs (74 atoms): 376 to 724 s each on 8 vCPUs (AMD EPYC, Intel Xeon).", "r²SCAN+rVV10 single point (74 atoms): 791 s on 8 vCPUs (AMD EPYC).", "rev-vdW-DF2 relaxation (74 atoms): 190 s on 8 vCPUs (AMD EPYC).", "rev-vdW-DF2 single point (74 atoms): 104 s on 8 vCPUs (AMD EPYC).", "vdW-DF2 relaxation (74 atoms): 276 s on 8 vCPUs (AMD EPYC).", "vdW-DF2 single point (74 atoms): 143 s on 8 vCPUs (AMD EPYC)."]}